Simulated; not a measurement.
{"formula": "C10H9BrClNO2", "space_group": "P2_1", "property": "band gap under pressure", "method": {"name": "r²SCAN+rVV10, from cells of slightly less and more volume with the shape and atoms relaxed, at 0 K", "program": "dft", "known_error": "In our tests of r²SCAN on nine mostly stiff crystals without moments, the gap's dE/d ln V was on average 1.0 eV from the measured one and its dE/dP 7 meV per GPa, though a soft crystal's error per GPa can be many times that."}, "notes": ["Its molecules, chains or layers are only weakly bound to one another, so the modulus, and any slope per GPa, is rough.", "The remaining notes are on the crystal's structure and ground state.", "In a crystal of molecules, the gap in r²SCAN+rVV10 was typically 35 to 45% narrower than by G₀W₀ in our tests."], "structure": {"cell": {"a": 5.86, "b": 7.578, "c": 11.239, "beta": 95.91}, "sites": [["C", "2a", 0.0009, 0, 0.0615], ["C", "2a", 0.0327, 0.9372, 0.3784], ["C", "2a", 0.0393, 0.7422, 0.3396], ["C", "2a", 0.0617, 0.555, 0.7258], ["C", "2a", 0.0815, 0.0721, 0.1719], ["C", "2a", 0.126, 0.0145, 0.9633], ["C", "2a", 0.2925, 0.1599, 0.1837], ["C", "2a", 0.3341, 0.1031, 0.9773], ["C", "2a", 0.3909, 0.8154, 0.4326], ["C", "2a", 0.4198, 0.1749, 0.0867], ["H", "2a", 0.0222, 0.7271, 0.2424], ["H", "2a", 0.0797, 0.453, 0.5505], ["H", "2a", 0.0599, 0.9598, 0.8776], ["H", "2a", 0.0909, 0.1638, 0.6226], ["H", "2a", 0.164, 0.4337, 0.9494], ["H", "2a", 0.2317, 0.5045, 0.7577], ["H", "2a", 0.3306, 0.0795, 0.4648], ["H", "2a", 0.3556, 0.2221, 0.2676], ["H", "2a", 0.4187, 0.7455, 0.9047], ["O", "2a", 0.2629, 0.6788, 0.3852], ["O", "2a", 0.4117, 0.2934, 0.5235], ["N", "2a", 0.2705, 0.9664, 0.422], ["Br", "2a", 0.4985, 0.1371, 0.8417], ["Cl", "2a", 0.1178, 0.7732, 0.6668]], "relaxed_in": "r²SCAN+rVV10", "starting_structure": "a measured one from the Crystallography Open Database"}, "values": {"gap_slope_with_pressure_meV_per_GPa": -94.6, "gap_slope_with_log_volume_eV": 1.5, "least_direct_gap_slope_with_log_volume_eV": 1.5, "hydrostatic_bulk_modulus_GPa": 15.8}, "ground_state": {"method": "r²SCAN+rVV10", "program": "dft", "energy_above_hull_meV_per_atom": 259, "band_gap_eV": 4.12, "magnetic_order": "none"}, "notes_on_the_results": {"notes": ["With 2% less and more volume (steps of 0.02 in ln V), and the shape and atoms relaxed, the pressure changes by +0.34 and −0.29 GPa, which is a bulk modulus of 15.8 GPa. Each 1% of volume changes a by 0.34%, b by 0.43% and c by 0.23%, and the angles too.", "The r²SCAN+rVV10 gap changes by −30 meV when squeezed and by +29 meV when stretched, so dE/d ln V is 1.50 eV and dE/dP is −94.6 meV per GPa.", "The gap stays direct, so the least direct gap has nearly the same slope."]}, "run_times": {"this_property": ["r²SCAN+rVV10 relaxation in a fixed cell, 7 runs (48 atoms, 90 k-points): from 20 s (1 step) to 2.8 min (10 steps) on 16 vCPUs, summing to 12 min.", "r²SCAN+rVV10 single point with band energies, 3 runs (48 atoms, 24 k-points, bands at 30 k-points): 14 to 25 s each on 16 vCPUs (Intel Xeon), summing to 63 s.", "Together these used 3.5 vCPU-hours."]}}